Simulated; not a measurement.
{"formula": "Y6MoO12", "space_group": "R-3", "property": "spin–orbit splittings at the band edges", "method": {"name": "r²SCAN with spin–orbit coupling", "program": "dft", "known_error": "In our tests on 11 semiconductors with no atom heavier than tellurium, r²SCAN's split-off energies were typically 5% under the measured ones (in Carrier and Wei, arXiv:cond-mat/0403409), while its gaps are usually too narrow, and its spin splittings have had only one test against measurement (Sakano et al., arXiv:1205.3005)."}, "notes": ["The bands, and so the gap, were made self-consistent with spin–orbit coupling, with no atom moved.", "The crystal has an inversion, which with time reversal keeps every level twofold, so no band's spins are split.", "Coordinates of k are in the reciprocal axes of the conventional cell.", "The remaining notes are on the crystal's structure and ground state.", "The gap in r²SCAN is typically 20 to 30% too narrow, by our tests."], "values": {"r²SCAN_gap_without_the_coupling_eV": 2.63, "r²SCAN_gap_with_the_coupling_eV": 2.62, "valence_top_at": "near k = (0.45, −0.41, 0.18)", "conduction_bottom_at": "zone-boundary point k = (0.5, 0.5, 0)", "valence_spin_splitting_meV": 0, "valence_spin_splitting_coefficient_α_eV_Å": 0, "conduction_spin_splitting_meV": 0, "conduction_spin_splitting_coefficient_α_eV_Å": 0}, "structure": {"cell": {"a": 9.75, "c": 9.326}, "sites": [["Y", "18f", 0.0424, 0.2551, 0.6439], ["Mo", "3a", 0, 0, 0], ["O", "18f", 0.032, 0.2235, 0.4003], ["O", "18f", 0.0382, 0.1828, 0.888]], "relaxed_in": "r²SCAN", "starting_structure": "a calculated one from the Materials Cloud three-dimensional crystals database, as copied in the data set Massive Atomic Diversity"}, "ground_state": {"method": "r²SCAN", "program": "dft", "energy_above_hull_meV_per_atom": 0, "magnetic_order": "none"}, "notes_on_the_results": {"notes": ["Without the coupling, neither edge is a threefold level that lies clear of the other bands, so no split-off energy is given."]}, "run_times": {"this_property": ["r²SCAN+SOC single point with band energies (19 atoms, 54 k-points, with a search for the band edges): 7.5 min on 16 vCPUs (Intel Xeon)."]}}